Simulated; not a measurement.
{"reaction": "In(OEt)3 + H2O → In(OH)(OEt)2 + EtOH", "what": "Exchange of OEt in triethoxoindium with H2O, in the gas", "ligands": {"OEt": "ethoxo", "OH": "hydroxo"}, "about": "Each species is calculated as one uncharged molecule in vacuum, in its lowest form found, whatever its form in a real solid, liquid or vapour. Molecules are chosen to fill series, and some have never been made.", "series": ["Exchange of OEt in M(OEt)3 with H2O, in the gas", "Exchange of X in InX3 with H2O, in the gas", "Exchange of OEt in In(OEt)3 with a co-reactant, in the gas"], "method": {"program": "The DFT code, in Gaussian basis sets, with all electrons and scalar relativity (X2C).", "structures": "Shapes, conformers and spins were searched with the learned potential OrbMol-v2. The lowest few of each spin were then relaxed in PBE0-D3(BJ), which also gave the harmonic vibrations. That used x2c-TZVPPall on C and H, and the energies' basis on other atoms.", "energies": "Single points on those structures, each with a search for lower electronic states, in x2c-TZVPPall (quadruple zeta from K on) with added diffuse functions, and with no counterpoise correction. Open shells are unrestricted, and so is a singlet where that lowers it. Each species has the spin that is lowest in ωB97M-V, which is the main method. ωB97M(2) is a double hybrid.", "CCSD(T)": "On restricted Hartree–Fock orbitals, in x2c-TZVPPall, plus MP2's change on going to x2c-QZVPPall with added diffuse functions. Hf to Hg instead have cc-pwCVTZ-PP and cc-pwCVQZ-PP, with core potentials. The valence is correlated, with any shells just under it, and the rest is frozen. It isn't extrapolated to a complete basis.", "thermal_terms": "An ideal gas at 1 bar, of rigid rotors with PBE0-D3(BJ)'s unscaled harmonic vibrations. The entropy of modes under about 100 cm⁻¹ is damped by Grimme's formula. Only one conformer counts, so entropies and free energies of floppy molecules are rough. All the methods share these terms, and the spin–orbit shift.", "charges_and_bond_orders": "Intrinsic charges and spin populations come from the DFT code's own form of intrinsic atomic orbitals, and bond orders are Wiberg–Mayer indices in similar orbitals.", "spin_orbit_coupling": "Its shift is that of self-consistent two-component PBE0, in a triple-zeta basis with spin–orbit core potentials on heavy atoms. A light degenerate radical has its first-order lowering instead, and a free F, Cl or Br atom has its hydride's shift plus that lowering (an atom's from the DFT code's built-in PBE atom)."}, "check_against_measurements": "This reaction counts as unchecked, as the check had too few cases like it. On 30 measured exchange enthalpies (nearly all the mean, per ligand, of replacing all of a centre's halides, methyls or hydrides with HF or water), ωB97M-V is off by a mean of 5 kJ/mol (11%), and passes the marks that were set beforehand.", "check_of_the_search": "Of 139 random reactions that were searched again, with 2.5 times the effort and other random starts, 0 of 263 species and 2 of 32 saddles came out over 4 kJ/mol lower. The largest fall in a barrier was 41 kJ/mol (13%). The reaction enthalpies moved by a mean of 0.1 kJ/mol (0.04%). That leaves out 1 whose repeat hadn't ended.", "products_less_reactants": {"enthalpy_at_298_K_kJ_per_mol": {"ωB97M-V": 0.9, "PBE0-D3(BJ)": 1.6, "r²SCAN-D4": 2.4, "ωB97M(2)": 2.0, "CCSD(T)": 4.0}, "agreement": "The 5 values leave its sign open, as at least one is within 4 kJ/mol of zero. They span 3 kJ/mol.", "its_parts_kJ_per_mol": {"ωB97M-V electronic energy": -0.6, "spin–orbit shift": 0.0, "PBE0-D3(BJ) zero-point energy": 5.1, "heating to 298 K": -3.5}, "PBE0-D3(BJ)_entropy_at_298_K_J_per_mol_K": 26, "ωB97M-V_Gibbs_energy_at_1_bar_kJ_per_mol": {"298 K": -7, "500 K": -14, "700 K": -22}, "D3(BJ)_dispersion's_part_of_PBE0's_value_kJ_per_mol": 5.8}, "barrier": {"path": "One step, in the reactant's spin, in which one molecule of the co-reactant binds to the centre, and passes a hydrogen to the leaving ligand's donor atom. No other mechanism was searched, and one may be faster. Any complex of the two reactants isn't calculated here. Where a Lewis acid meets a base such as NH3 or H2O, the barrier from their complex can be higher by 100 kJ/mol or more.", "search": "It's the lowest found in 48 tries with the learned potential OrbMol-v2, refined in PBE0-D3(BJ). Only the potential's own saddle, which lies close by, was followed downhill to both sides.", "check_against_measurements": "This kind of step is unchecked, as the check had no such case. A check on 9 measured activation energies (of β-hydride elimination from alkyls of B, Al and Ga, and of the decay of SiH4, Si2H6 and GeH4) missed its marks, as only 5 gave a saddle in PBE0. With ωB97M-V added for such saddles, 9 of the same cases give one, and ωB97M-V is off by a mean of 10 kJ/mol (6.3%), and most on Si2H6, whose saddle lies under its products. Its changes between like molecules are 83% off, and too few are clear for a verdict.", "notes": ["The saddle lies below the separate reactants, which first bind to each other.", "In enthalpy the saddle lies below the separate products, so parting those takes more than this barrier."], "from_the_separate_reactants_to_the_saddle_without_tunnelling": {"enthalpy_at_298_K_kJ_per_mol": {"ωB97M-V": -54.5, "PBE0-D3(BJ)": -56.8, "r²SCAN-D4": -62.8, "ωB97M(2)": -51.0, "CCSD(T)": -50.7}, "agreement": "The 5 values agree on its sign. They span 12 kJ/mol, or 22% of ωB97M-V's.", "its_parts_kJ_per_mol": {"ωB97M-V electronic energy": -49.2, "spin–orbit shift": 0.1, "PBE0-D3(BJ) zero-point energy": 0.2, "heating to 298 K": -5.6}, "PBE0-D3(BJ)_entropy_at_298_K_J_per_mol_K": -159, "ωB97M-V_Gibbs_energy_at_1_bar_kJ_per_mol": {"298 K": -7, "500 K": 25, "700 K": 57}, "D3(BJ)_dispersion's_part_of_PBE0's_value_kJ_per_mol": -10.0}, "saddle_in_PBE0-D3(BJ)": {"imaginary_wavenumber_cm⁻¹": 860, "breaking": [{"bond": "O–H", "length_Å": 1.196, "order": 0.43}, {"bond": "In–O", "length_Å": 2.144, "order": 0.43}], "forming": [{"bond": "O–H", "length_Å": 1.234, "order": 0.39}, {"bond": "In–O", "length_Å": 2.173, "order": 0.41}], "moving_hydrogen's_intrinsic_charge_e": 0.38, "centre's_intrinsic_charge_e": 1.34, "atoms_Å": "In 0.000 0.000 0.000; C -1.556 -0.050 2.843; C -2.299 -0.723 1.708; O -1.910 -0.263 0.438; H -1.684 1.033 2.795; H -0.484 -0.283 2.801; H -1.919 -0.394 3.814; H -3.373 -0.522 1.803; H -2.172 -1.812 1.784; C 1.823 2.993 0.890; C 1.643 2.676 -0.576; O 0.457 1.941 -0.789; H 0.967 3.556 1.266; H 1.919 2.076 1.478; H 2.724 3.588 1.050; H 1.577 3.604 -1.154; H 2.513 2.121 -0.951; C 3.059 -1.354 -0.796; C 2.834 -0.768 0.581; O 1.496 -0.829 1.007; H 4.119 -1.325 -1.061; H 2.510 -0.797 -1.562; H 2.725 -2.392 -0.829; H 3.211 0.265 0.607; H 3.423 -1.329 1.317; O 0.104 0.108 -2.168; H 0.328 1.217 -1.780; H -0.724 0.042 -2.647"}}, "rates": {"method": "Transition-state theory for this one path, with no tunnelling or recrossing, for a free precursor molecule in 100 Pa of the co-reactant. It's capped where the step or its reverse would outrun the collisions of hard spheres 5 Å across. Where the two bind by over about 90 kJ/mol, most of the precursor can be held as their complex, and reacts more slowly than this. It's the forward rate alone, in the high-pressure limit, so a small molecule at a reactor's pressure can be far slower, and a surface far faster. The rates aren't checked against measurements, and an error of 10 kJ/mol changes one 8-fold at 300 °C. The methods share their entropies, whose error can be tenfold too, and isn't in the spread.", "200 °C": "In every method it's at the cap that the reactants' meeting sets, 10^7.0 per s, so the energies don't limit it.", "300 °C": {"log10_of_the_rate_per_s": {"ωB97M-V": 6.7, "PBE0-D3(BJ)": 6.9, "r²SCAN-D4": 6.9, "ωB97M(2)": 6.4, "CCSD(T)": 6.4}, "spread_across_methods_in_powers_of_ten": 0.5, "at the cap that the reactants' meeting sets": ["PBE0-D3(BJ)", "r²SCAN-D4"], "in_ωB97M-V": {"set_by": "the saddle", "ΔH_kJ_per_mol": -54, "log10_of_the_prefactor_of_exp(−ΔH/RT)_per_s": 1.8}}, "400 °C": {"log10_of_the_rate_per_s": {"ωB97M-V": 6.1, "PBE0-D3(BJ)": 6.2, "r²SCAN-D4": 6.7, "ωB97M(2)": 5.8, "CCSD(T)": 5.8}, "spread_across_methods_in_powers_of_ten": 0.9, "in_ωB97M-V": {"set_by": "the saddle", "ΔH_kJ_per_mol": -54, "log10_of_the_prefactor_of_exp(−ΔH/RT)_per_s": 1.9}}}, "species": [{"species": "In(OEt)3", "name": "triethoxoindium", "formula": "C6H15InO3", "spin": "singlet", "starts_relaxed": {"by the learned potential": 56, "by DFT, until clearly higher": 3}, "in_PBE0-D3(BJ)": {"bonds_to_the_centre": [{"ligand": "OEt", "count": 3, "distances_Å": {"In–O": 1.979}, "bond_order": 0.78, "relaxed_force_constant_N_per_m": 288, "ligand's_intrinsic_charge_e": -0.44}], "angles_degrees": {"O–In–O": [120]}, "centre's_charge_e": {"intrinsic": 1.32, "Bader": 1.82}, "dipole_moment_D": 0.14, "highest_filled_level_eV": -7.54, "orbital_gap_eV": 5.98, "zero_point_energy_kJ_per_mol": 549.7, "entropy_at_298_K_J_per_mol_K": 520, "strongest_harmonic_infrared_bands_[cm⁻¹,km/mol]": [[553, 148], [1101, 196], [1133, 453], [2995, 241], [3103, 91]], "atoms_Å": "In 0.000 0.000 0.000; C -1.530 -0.764 2.844; C -2.329 -0.960 1.574; O -1.907 -0.133 0.514; H -1.575 0.279 3.167; H -0.482 -1.043 2.693; H -1.920 -1.387 3.653; H -3.381 -0.716 1.759; H -2.294 -2.017 1.279; C -1.462 1.303 -2.685; C -0.367 2.125 -2.042; O 0.571 1.347 -1.333; H -1.035 0.556 -3.358; H -2.065 0.793 -1.926; H -2.137 1.936 -3.265; H 0.196 2.661 -2.815; H -0.814 2.885 -1.388; C 3.275 0.233 0.635; C 2.697 -1.155 0.462; O 1.329 -1.235 0.790; H 4.345 0.241 0.417; H 3.133 0.580 1.661; H 2.796 0.943 -0.048; H 3.216 -1.857 1.125; H 2.873 -1.501 -0.566"}}, {"species": "H2O", "name": "water", "formula": "H2O", "smiles": "O", "spin": "singlet"}, {"species": "In(OH)(OEt)2", "name": "diethoxo(hydroxo)indium", "formula": "C4H11InO3", "spin": "singlet", "starts_relaxed": {"by the learned potential": 52, "by DFT, until clearly higher": 3}, "in_PBE0-D3(BJ)": {"bonds_to_the_centre": [{"ligand": "OH", "count": 1, "distances_Å": {"In–O": 1.98}, "bond_order": 0.8, "relaxed_force_constant_N_per_m": 299, "ligand's_intrinsic_charge_e": -0.47}, {"ligand": "OEt", "count": 2, "distances_Å": {"In–O": 1.975}, "bond_order": 0.79, "relaxed_force_constant_N_per_m": 295, "ligand's_intrinsic_charge_e": -0.44}], "angles_degrees": {"O–In–O": [118, 120, 122]}, "centre's_charge_e": {"intrinsic": 1.36, "Bader": 1.82}, "dipole_moment_D": 0.5, "highest_filled_level_eV": -7.6, "orbital_gap_eV": 5.88, "zero_point_energy_kJ_per_mol": 401.0, "entropy_at_298_K_J_per_mol_K": 465, "strongest_harmonic_infrared_bands_[cm⁻¹,km/mol]": [[604, 92], [828, 90], [1102, 114], [1134, 288], [2997, 153]], "atoms_Å": "In 0.000 0.000 0.000; O -0.124 -0.571 1.892; H -0.803 -0.094 2.373; C 0.197 2.373 -2.276; C -1.200 1.908 -1.930; O -1.298 1.342 -0.643; H 0.221 2.850 -3.259; H 0.896 1.529 -2.307; H 0.551 3.098 -1.539; H -1.889 2.760 -1.949; H -1.551 1.198 -2.692; C 1.383 -3.012 -0.224; C 2.190 -1.848 -0.756; O 1.392 -0.764 -1.178; H 0.671 -3.360 -0.976; H 0.834 -2.727 0.680; H 2.033 -3.849 0.043; H 2.915 -1.525 0.002; H 2.766 -2.167 -1.632"}}, {"species": "EtOH", "name": "ethanol", "formula": "C2H6O", "smiles": "CCO", "spin": "singlet"}], "run_times": ["search over shapes, conformers and spins, with the learned potential OrbMol-v2, 4 runs (3 to 25 atoms): 13 to 243 s each on 4 vCPUs (AMD EPYC).", "PBE0-D3(BJ) relaxations and vibrations, in the DFT code (25 atoms): 238 s on 16 vCPUs (AMD EPYC).", "single points in four functionals, with PBE0's charges and bond orders, in the DFT code, 2 runs (25 to 28 atoms): 125 to 166 s each on 16 vCPUs (AMD EPYC).", "PBE0-D3(BJ) relaxations and vibrations, in the DFT code, 2 runs (3 to 9 atoms): 7 to 13 s each on 4 vCPUs (AMD EPYC).", "single points in four functionals, with PBE0's charges and bond orders, in the DFT code, 2 runs (3 to 9 atoms): 13 to 28 s each on 4 vCPUs (AMD EPYC).", "PBE0-D3(BJ) relaxations and vibrations, in the DFT code (19 atoms): 279 s on 8 vCPUs (AMD EPYC).", "single points in four functionals, with PBE0's charges and bond orders, in the DFT code (19 atoms): 155 s on 8 vCPUs (AMD EPYC).", "PBE0 single points without and with spin–orbit coupling, in the DFT code, 3 runs (19 to 28 atoms): 14 to 32 s each on 8 vCPUs (AMD EPYC).", "CCSD(T) in a triple-zeta basis, and MP2 in a quadruple-zeta one, in the DFT code, 2 runs (25 to 28 atoms): 28 to 45 s each on one H200.", "PBE0 single points without and with spin–orbit coupling, in the DFT code, 2 runs (3 to 9 atoms): 3 to 4 s each on 4 vCPUs (AMD EPYC).", "CCSD(T) in a triple-zeta basis, and MP2 in a quadruple-zeta one, in the DFT code (3 atoms): 3 s on 4 vCPUs (AMD EPYC).", "CCSD(T) in a triple-zeta basis, and MP2 in a quadruple-zeta one, in the DFT code (19 atoms): 472 s on 16 vCPUs (AMD EPYC).", "CCSD(T) in a triple-zeta basis, and MP2 in a quadruple-zeta one, in the DFT code (9 atoms): 7 s on 8 vCPUs (AMD EPYC).", "search for the saddle point, with the learned potential OrbMol-v2 (28 atoms): 876 s on 4 vCPUs (AMD EPYC).", "PBE0-D3(BJ) saddle search and vibrations, in the DFT code (28 atoms): 204 s on 16 vCPUs (AMD EPYC)."]}